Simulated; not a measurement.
{"formula": "TlMn3(CO3)4", "space_group": "R32", "property": "band gap", "method": {"name": "HSE06, without phonons or spin–orbit coupling", "program": "dft", "known_error": "In our tests on 44 magnetic insulators of 3d metals, HSE06 missed the measured gap, mostly an edge of absorption, by 0.7 eV on average, and was usually too wide."}, "notes": ["The least direct gap is taken within one spin.", "Spin–orbit coupling, which is left out, may narrow or close this gap.", "In our tests on 202 insulators with thallium, it took 0.15 eV off the gap in the median, and up to 1.0.", "HSE06's band edges were sought on its k-mesh, at points where the ground state's bands lie at or near their edges, and where its own levels pointed to a narrower gap. So a place that symmetry doesn't fix is usually taken from those bands, and is only rough.", "HSE06 can hold up moments and open a false gap in a compound that is really a metal, as many with one d electron or a mixed valence are.", "HSE06 with spin–orbit coupling isn't set up here for magnets.", "Coordinates of k are in the reciprocal axes of the conventional cell.", "The remaining notes are on the crystal's structure and ground state.", "r²SCAN+U can choose the wrong magnetic order, or give one to a crystal that really has none."], "caution": "The crystal's structure or ground state is in some doubt; see the notes after the results.", "structure": {"cell": {"a": 9.811, "c": 8.17}, "sites": [["Tl", "3a", 0, 0, 0], ["Mn", "9d", 0.539, 0, 0], ["C", "3b", 0, 0, 0.5], ["C", "9e", 0.4594, 0, 0.5], ["O", "9e", 0.5906, 0, 0.5], ["O", "9e", 0.8687, 0, 0.5], ["O", "18f", 0.0039, 0.2076, 0.1862]], "relaxed_in": "r²SCAN+U (U = 1.7 eV on Mn)", "starting_structure": "a calculated one from the Alexandria database"}, "values": {"band_gap_eV": 0.73, "gap_type": "indirect", "valence_top_at": "near k = (0, 1, 0.2)", "conduction_bottom_at": "Γ", "least_direct_gap_eV": 1.1, "least_direct_gap_at": "near k = (0, 0, 0.14)", "band_gap_with_spin_orbit_eV": null, "sizes_of_the_largest_moments_within_atomic_spheres_μB": {"Mn": 4.23, "Tl": 0.25}}, "ground_state": {"method": "r²SCAN+U", "program": "dft", "energy_above_hull_meV_per_atom": 36, "band_gap_eV": 0.0, "band_gap_with_spin_orbit_eV": 0.0, "magnetic_order": "ferromagnetic"}, "notes_on_the_results": {"notes": ["Both edges belong to the majority spin.", "The structure was relaxed as a metal's, since r²SCAN+U leaves it no gap.", "The remaining notes are on the crystal's structure and ground state.", "The gap depends on the magnetic order: on the k-points of the final runs in r²SCAN+U, an order with opposed spins at +5.0 meV per Mn has a gap of about 0.4 eV, where the given order has none.", "The crystal comes out as a metal with its U, which suits insulators: a U favours moments, and an order of charges or orbitals that would open a gap can be missed."]}, "run_times": {"this_property": ["HSE06 single point with band energies, 3 runs (20 atoms, 80 k-points, spin-polarised): from 2.8 min (bands at 7 k-points) to 4.0 min (bands at 5 k-points) on 16 vCPUs (Intel Xeon), summing to 9.9 min.", "PBEsol+U single point, 2 runs (20 atoms, 3×3×3 k-mesh, spin-polarised): 17 to 19 s each on 4 vCPUs (Intel Xeon).", "PBEsol+U search for the lowest filling of the orbitals (20 atoms, 3×3×3 k-mesh, spin-polarised, light settings): 60 s on 4 vCPUs (Intel Xeon).", "Together these used 2.7 vCPU-hours."]}}